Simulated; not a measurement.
{"material": "amorphous Zr₂Al₂O₇", "defect": "As in place of Al", "method": "These results are calculated by density functional theory, in the hybrid HSE06 unless a key names another functional. The film is modelled by 6 periodic cells, with no surface, which were chosen from 8 for a low energy and a wide gap. First the learned potential PET-MAD-S 1.6 quenched them from the melt at about 60 K/ps, with springs to keep hot anions from pairing. r²SCAN then aged each by keeping whichever of over 100 local disturbances lowered it, and r²SCAN+rVV10 relaxed it to zero stress. Plain r²SCAN then relaxed its atoms once more. Each site is a random Al atom of a cell. The film only relaxes about the defect, and isn't melted or annealed with it, so an impurity that was there during growth may be bonded otherwise. Our plane-wave PAW DFT code relaxed each charge at fixed volume and spin, first in r²SCAN (500 eV) from distorted starts and from the neighbouring charges' structures, and then in HSE06 (450 eV) from the best of those, at Γ. Spin–orbit coupling and zero-point motion are left out. Charged cells have Kumagai and Oba's correction, and vertical levels that of Gake et al., both in our own code, with the film's dielectric constants from perturbation theory in r²SCAN, at Γ in one to three of its cells.", "known_error": "In our tests, mostly on vacancies, H and main-group guests in oxides and nitrides, a site's thermodynamic level in HSE06 moved by 0.05 eV in VASP at the same structures (root mean square), by 0.2 in a cell four times as large, and by 0.2 with 60% more starts, which moved a mean of six sites by 0.1. Most hardly moved, and a few by 1 eV or more. Those starts moved HSE06's vertical levels by 0.4 eV, and formation energies in both HSE06 and r²SCAN by 0.2, apart from two sites in Si₃N₄. Where we compared them, HSE06's gaps of such cells lay from about 1.5 eV under measured ones (SiO₂ and AlN) to about 1 over (Nb₂O₅), so whether a level near an edge is in a real film's gap isn't settled.", "check_against_measurements": "In HSE06, eleven vertical levels in amorphous oxides were 0.9 eV from measured absorption, photoemission and detrapping energies (root mean square), which misses our bar of 0.6, though an absorption also has the attraction that these leave out. The error in a change was 1.2 eV, against 2.1 for predicting none. HSE06's thermodynamic levels in two silicate glasses failed against redox potentials in melts: under 80% of pairs were in order, and changes were worse than predicting none. A melt compensates each charge and these cells don't, and the errors follow the defect's charge, by about 1 eV for each unit.", "definitions": "A level is the Fermi level at which two relaxed charges are equal in energy, whatever barrier lies between them. A vertical level keeps the atoms of its first charge, and has no attraction between electron and hole. Each method's edges are its own highest filled and lowest empty levels of the same cell with nothing added. They can be tail states, and they and the film's own traps can lie on the miscoordinated atoms that a fast quench leaves. U is the level at which a charge gains an electron less that at which it loses one. It is given only at sites where every carrier is on or beside the defect, and the spin on the As changes in both steps with no bond between anions made or broken, so its mean needn't be the difference of the mean levels. A carrier counts as spread if under about half of it lies in a sphere of 15 atoms' volume. So small a cell can't hold a shallow, hydrogen-like state. A state with no unpaired electron is spin-restricted. Each method has its own state of each charge, which is the lowest that it found, except that one with a spread carrier has to be 0.7 eV lower to count, and one with a carrier trapped elsewhere 0.5 eV. Charges that weren't tried can be lower, as the film itself can trap further carriers. A bond is any contact within 0.45 Å of the covalent radii's sum that no third atom bridges at over 80°. Formation energies have the Fermi level at the method's own valence edge, and exchange atoms with black As and fcc Al. They leave out what the glass itself gained, where undoing the defect shows a gain. If the As held all the change, its formal valence would be the charge plus 3. An atom's spin or share is that in its Voronoi cell.", "charges_tried": ["+2", "+1", "0", "−1"], "site": "1 of 6", "place_angstrom": [4.49, 6.7, 8.56], "bonds_of_the_Al_that_was_there_in_r2scan": "O at 1.75, O at 1.75, O at 1.81, O at 1.83 Å", "the_host_cells_atoms_by_number_of_bonds_in_r2scan": {"Al": {"4": 6, "5": 12, "6": 2}, "O": {"3": 49, "4": 20, "5": 1}, "Zr": {"5": 1, "6": 5, "7": 11, "8": 3}}, "structure_before_relaxing_made_from_the_r2scan_host": {"lattice_angstrom": [[10.687, 0.014, -0.02], [0.013, 10.925, -0.003], [-0.019, -0.003, 10.468]], "positions_angstrom": {"Al1": [6.76, 8.61, 7.38], "Al2": [6.93, 5.65, 7.02], "Al3": [1.57, 10.05, 5.78], "Al4": [-0.47, 3.11, 3.59], "Al5": [4.49, 10.68, 9.73], "Al6": [6.2, 10.56, 2.06], "Al7": [4.22, 9.47, 6.69], "Al8": [9.28, 9.75, 7.52], "Al9": [1.66, 5.19, 5.63], "Al10": [7.29, 9.53, 4.71], "Al11": [7.59, 9.87, 10.31], "Al12": [7.41, 6.09, 4.16], "Al13": [9.52, 4.32, 1.08], "Al14": [3.92, 2.64, 0.07], "Al15": [1.07, 5.98, 2.55], "Al16": [9.47, 0.79, 5.26], "Al17": [6.32, 3.26, 4.87], "Al18": [4.49, 6.58, 5.16], "Al19": [0.92, 8.93, 2.6], "O20": [3.4, 10.61, 5.44], "O21": [5.0, 8.1, 7.64], "O22": [8.96, 2.8, 2.08], "O23": [4.42, 8.3, 1.84], "O24": [9.03, 2.48, 4.87], "O25": [7.28, 6.44, 2.33], "O26": [1.85, 5.67, 0.85], "O27": [8.64, 0.37, 6.73], "O28": [8.76, 5.89, 5.44], "O29": [1.59, 9.46, 4.12], "O30": [7.3, 7.07, 8.02], "O31": [1.84, 4.18, 7.26], "O32": [-0.1, 4.56, 2.58], "O33": [3.35, 9.39, 9.82], "O34": [4.6, 3.74, 5.22], "O35": [5.9, 10.43, 0.28], "O36": [7.5, 9.87, 8.48], "O37": [0.56, 0.66, 5.73], "O38": [7.86, 1.96, 8.69], "O39": [0.34, 3.85, 5.24], "O40": [8.67, 10.65, 4.12], "O41": [4.57, 6.05, 3.49], "O42": [3.37, 0.95, -0.08], "O43": [6.15, 1.55, 5.48], "O44": [7.76, 4.23, 10.83], "O45": [3.23, 2.04, 6.56], "O46": [9.56, 6.17, 0.76], "O47": [4.72, 6.81, 10.28], "O48": [3.39, 5.73, 6.22], "O49": [5.83, 9.82, 3.61], "O50": [10.38, 10.58, 8.75], "O51": [10.85, 1.46, 3.15], "O52": [6.22, 6.38, 5.51], "O53": [2.86, 2.98, 1.46], "O54": [1.32, 1.43, 8.67], "O55": [3.83, 11.28, 2.9], "O56": [-0.14, 3.57, 10.28], "O57": [8.04, 7.96, 3.96], "O58": [2.02, 7.59, 2.29], "O59": [8.65, 0.41, 0.11], "O60": [5.28, 2.63, 3.27], "O61": [5.44, 5.22, 8.05], "O62": [10.5, 7.3, 3.24], "O63": [6.11, 9.84, 6.15], "O64": [4.06, 8.25, 5.14], "O65": [10.73, 9.19, 6.3], "O66": [0.7, 6.62, 6.08], "O67": [2.1, 5.26, 3.86], "O68": [5.67, 2.58, 10.62], "O69": [5.45, 2.52, 7.94], "O70": [8.13, 8.13, -0.07], "O71": [1.08, 8.46, 9.91], "O72": [8.28, 4.87, 8.16], "O73": [7.13, 3.94, 6.31], "O74": [0.46, 0.96, 0.63], "O75": [10.11, 9.51, 1.95], "O76": [4.85, 10.79, 8.02], "O77": [7.09, 1.13, 2.26], "O78": [2.7, 6.63, 8.82], "O79": [5.02, 4.55, 1.55], "O80": [10.09, 2.78, 7.62], "O81": [0.17, 5.92, 8.7], "O82": [8.25, 8.75, 6.21], "O83": [7.69, 9.65, 1.75], "O84": [3.33, 3.76, 9.31], "O85": [1.99, 10.05, 1.59], "O86": [2.6, 2.41, 3.89], "O87": [2.4, 9.23, 7.21], "O88": [7.17, 4.32, 3.7], "O89": [9.74, 8.08, 8.17], "Zr90": [3.94, 3.85, 7.23], "Zr91": [2.01, 1.23, 2.18], "Zr92": [6.78, 3.53, 9.09], "Zr93": [1.47, 4.69, 9.6], "Zr94": [6.59, 0.8, 7.35], "Zr95": [9.14, 0.49, 2.08], "Zr96": [9.2, 3.98, 6.33], "Zr97": [3.71, 4.08, 3.12], "Zr98": [3.67, 9.29, 3.45], "Zr99": [9.92, 1.6, 9.38], "Zr100": [9.8, 7.68, 5.22], "Zr101": [2.82, 7.72, 0.36], "Zr102": [8.96, 6.59, 9.25], "Zr103": [1.26, 2.2, 6.86], "Zr104": [5.43, 6.49, 1.69], "Zr105": [4.16, 1.43, 4.74], "Zr106": [1.51, 10.52, 9.91], "Zr107": [8.81, 7.86, 1.89], "Zr108": [6.8, 3.1, 1.9], "Zr109": [1.06, 7.73, 7.9], "As110": [4.49, 6.7, 8.56]}}, "gap_in_hse06_ev": 5.54, "gap_in_r2scan_ev": 4.32, "levels": [{"charges": "+2/+1", "above_valence_edge_in_hse06_ev": 2.91, "below_conduction_edge_in_hse06_ev": 2.64, "above_valence_edge_in_r2scan_ev": 1.89}, {"charges": "+1/0", "above_valence_edge_in_hse06_ev": 1.97, "below_conduction_edge_in_hse06_ev": 3.58, "above_valence_edge_in_r2scan_ev": 1.26}, {"charges": "0/−1", "above_valence_edge_in_hse06_ev": 4.68, "below_conduction_edge_in_hse06_ev": 0.86, "above_valence_edge_in_r2scan_ev": 3.86}, {"charges": "+2/0", "above_valence_edge_in_hse06_ev": 2.44, "below_conduction_edge_in_hse06_ev": 3.11, "above_valence_edge_in_r2scan_ev": 1.57}], "vertical_levels": [{"from_charge": "+2", "to_charge": "+1", "above_valence_edge_in_hse06_ev": 5.11, "below_conduction_edge_in_hse06_ev": 0.43}, {"from_charge": "+1", "to_charge": "+2", "above_valence_edge_in_hse06_ev": 0.63, "below_conduction_edge_in_hse06_ev": 4.91}, {"from_charge": "+1", "to_charge": "0", "above_valence_edge_in_hse06_ev": 3.54, "below_conduction_edge_in_hse06_ev": 2.0}, {"from_charge": "0", "to_charge": "+1", "above_valence_edge_in_hse06_ev": 0.67, "below_conduction_edge_in_hse06_ev": 4.88}, {"from_charge": "−1", "to_charge": "0", "above_valence_edge_in_hse06_ev": 2.28, "below_conduction_edge_in_hse06_ev": 3.26}], "u_by_charge_in_hse06_ev": {"+1": -0.94, "0": 2.71}, "states_in_hse06": [{"charge": "+2", "unpaired_electrons": 0, "lowest_of_the_charges_tried_at_fermi_levels": "below 2.44 eV", "formation_energy_in_r2scan_ev": 3.08, "correction_included_in_hse06_ev": 0.64, "bonds_of_the_added_As": "O at 1.67, O at 1.68, O at 1.70, O at 1.72 Å", "unpaired_electrons_tried_in_either_method": [0], "starts": {"HSE06": 2, "r²SCAN": 7}, "largest_force_ev_per_angstrom": 0.03, "relaxed_positions_of_atoms_that_moved_over_0.15_angstrom": {"Al2": [7.11, 5.72, 6.95], "Al15": [0.91, 5.94, 2.55], "Al19": [0.98, 9.13, 2.54], "O23": [4.13, 8.13, 1.93], "O26": [2.01, 5.63, 0.76], "O28": [8.62, 5.9, 5.64], "O32": [-0.02, 4.41, 2.48], "O47": [4.93, 6.98, 10.23], "O58": [1.51, 7.57, 2.05], "O62": [10.25, 6.98, 3.39], "O75": [10.06, 9.5, 2.14], "O78": [2.89, 6.68, 8.76], "O81": [0.32, 6.01, 8.81], "Zr101": [2.67, 7.74, 0.4]}}, {"charge": "+1", "unpaired_electrons": 1, "carriers": "on or beside the defect", "formation_energy_in_r2scan_ev": 4.97, "correction_included_in_hse06_ev": 0.22, "bonds_of_the_added_As": "O at 1.73, O at 1.75, O at 1.79, O at 2.10 Å", "atoms_with_most_spin": [{"atom": "As110", "spin": 0.32}, {"atom": "O61", "spin": 0.26, "from_the_added_atom_angstrom": 2.1, "bonds": "Al at 1.88, As at 2.10, Zr at 2.21, Zr at 2.22 Å"}, {"atom": "O78", "spin": 0.14, "from_the_added_atom_angstrom": 1.8, "bonds": "As at 1.79, Zr at 2.21, Zr at 2.24, Zr at 2.58 Å"}, {"atom": "O21", "spin": 0.11, "from_the_added_atom_angstrom": 1.7, "bonds": "As at 1.75, Al at 1.90, Al at 1.92 Å"}], "unpaired_electrons_tried_in_either_method": [1], "starts": {"HSE06": 3, "r²SCAN": 13}, "largest_force_ev_per_angstrom": 0.037, "relaxed_positions_of_atoms_that_moved_over_0.15_angstrom": {"Al19": [0.98, 9.13, 2.56], "O21": [4.99, 8.19, 7.8], "O23": [4.18, 8.18, 1.92], "O28": [8.64, 5.89, 5.59], "O32": [-0.03, 4.44, 2.51], "O58": [1.6, 7.59, 2.11], "O61": [5.64, 5.04, 8.05], "O62": [10.28, 7.02, 3.37], "O75": [10.07, 9.5, 2.11], "O78": [2.68, 6.78, 8.85], "Zr98": [3.77, 9.35, 3.55], "Zr101": [2.67, 7.78, 0.39]}}, {"charge": "0", "unpaired_electrons": 0, "carriers": "on or beside the defect", "lowest_of_the_charges_tried_at_fermi_levels": "above 2.44 eV and below 4.68 eV", "formation_energy_in_r2scan_ev": 6.23, "bonds_of_the_added_As": "O at 1.78, O at 1.79, O at 1.82 Å", "unpaired_electrons_tried_in_either_method": [0, 2], "starts": {"HSE06": 3, "r²SCAN": 20}, "largest_force_ev_per_angstrom": 0.039, "relaxed_positions_of_atoms_that_moved_over_0.15_angstrom": {"Al2": [7.07, 5.58, 6.98], "Al19": [0.97, 9.14, 2.57], "O21": [4.95, 8.25, 7.85], "O23": [4.15, 8.2, 1.97], "O28": [8.65, 5.89, 5.55], "O47": [4.66, 6.99, 10.26], "O58": [1.58, 7.6, 2.11], "O61": [5.79, 4.81, 7.98], "O62": [10.26, 7.02, 3.36], "O71": [1.0, 8.62, 9.89], "O73": [7.28, 3.82, 6.23], "O75": [10.06, 9.5, 2.11], "O78": [2.58, 6.87, 8.88], "Zr98": [3.77, 9.36, 3.59], "Zr101": [2.65, 7.82, 0.39]}}, {"charge": "−1", "unpaired_electrons": 1, "carriers": "on or beside the defect", "lowest_of_the_charges_tried_at_fermi_levels": "above 4.68 eV", "formation_energy_in_r2scan_ev": 10.09, "correction_included_in_hse06_ev": -0.05, "bonds_of_the_added_As": "O at 1.78, O at 1.80 Å", "atoms_with_most_spin": [{"atom": "As110", "spin": 0.51}], "other_minima": [{"uncorrected_energy_over_this_in_hse06_ev": 0.22, "unpaired_electrons": 1, "carriers": "some trapped elsewhere in the film"}, {"uncorrected_energy_over_this_in_hse06_ev": 0.5, "unpaired_electrons": 1}], "unpaired_electrons_tried_in_either_method": [1], "starts": {"HSE06": 3, "r²SCAN": 18}, "largest_force_ev_per_angstrom": 0.035, "relaxed_positions_of_atoms_that_moved_over_0.15_angstrom": {"Al4": [-0.63, 2.97, 3.46], "Al5": [4.65, 10.7, 9.62], "Al9": [1.67, 5.31, 5.76], "Al13": [9.37, 4.31, 1.12], "Al15": [0.87, 5.85, 2.67], "Al19": [0.89, 8.78, 2.76], "O21": [5.06, 8.31, 7.76], "O22": [8.84, 2.71, 2.05], "O23": [4.23, 8.16, 2.05], "O25": [7.16, 6.54, 2.33], "O26": [1.88, 4.9, 1.44], "O28": [8.68, 5.91, 5.56], "O29": [1.67, 9.2, 4.27], "O31": [1.89, 4.31, 7.38], "O32": [-0.4, 4.54, 2.72], "O37": [0.64, 0.77, 5.65], "O39": [0.36, 3.96, 5.43], "O42": [3.47, 0.97, -0.42], "O47": [4.67, 7.15, 10.25], "O50": [10.41, 10.74, 8.52], "O51": [10.81, 1.4, 2.97], "O53": [2.97, 2.65, 1.37], "O54": [1.3, 1.72, 8.62], "O56": [-0.25, 3.49, 10.4], "O58": [1.53, 7.36, 1.94], "O60": [5.15, 2.82, 3.26], "O61": [5.65, 4.98, 8.06], "O62": [10.41, 7.24, 3.44], "O65": [10.52, 9.45, 6.08], "O66": [0.76, 6.75, 6.25], "O67": [1.98, 5.35, 3.98], "O71": [1.1, 8.78, 9.83], "O74": [0.78, 0.75, 0.44], "O75": [10.12, 9.49, 2.13], "O78": [2.17, 6.48, 9.79], "O79": [4.88, 4.59, 1.37], "O81": [0.09, 5.8, 8.83], "O85": [2.18, 9.82, 1.91], "O86": [2.47, 2.49, 3.79], "O87": [2.28, 9.5, 7.33], "Zr91": [1.99, 1.06, 2.08], "Zr93": [1.48, 4.58, 9.91], "Zr97": [3.36, 4.15, 2.86], "Zr98": [3.71, 9.44, 3.57], "Zr100": [9.8, 7.68, 5.38], "Zr101": [2.78, 8.09, 0.52], "Zr103": [1.21, 2.42, 6.75], "Zr105": [4.05, 1.64, 4.74], "Zr106": [1.71, 10.71, 9.33], "Zr109": [1.14, 7.51, 8.25], "As110": [4.15, 7.0, 8.53]}}]}